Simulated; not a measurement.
{"formula": "Cs5I4Cl", "space_group": "Immm", "property": "refractive index and optical absorption", "method": {"name": "r²SCAN+rVV10 by independent particles, moved to HSE06's gap, without excitons, local fields, phonons or spin–orbit coupling", "program": "dft", "known_error": "In our tests on 54 crystals with direct gaps over 1.2 eV, it missed the refractive index measured below the gap by 3% on average, while Abbe numbers were about a quarter too high, and absorption near the edge was often only half the measured."}, "notes": ["If p, d or f levels of I form a band edge, spin–orbit coupling mixes them, which can shrink the spread between polarisations.", "The onsets rest on HSE06's gap, which is too narrow in such halides, and leave out excitons, which lower a real edge and so take back part of that error. In our tests on five, that gap lay from 1.5 eV under the measured edge of absorption to 0.3 above it.", "The remaining notes are on the crystal's structure and ground state.", "The gap of a halide in r²SCAN+rVV10 is typically 25 to 35% too narrow, by our tests.", "With spin–orbit coupling a gap in r²SCAN+rVV10 is usually too narrow, so it needn't be nearer the real one than the gap without."], "caution": "Some of these results are doubtful; see the notes after them.", "structure": {"cell": {"a": 5.295, "b": 7.551, "c": 26.643}, "sites": [["Cs", "2a", 0, 0, 0], ["Cs", "4i", 0, 0, 0.2043], ["Cs", "4i", 0, 0, 0.4133], ["I", "4j", 0.5, 0, 0.101], ["I", "4j", 0.5, 0, 0.3081], ["Cl", "2d", 0.5, 0, 0.5]], "relaxed_in": "r²SCAN+rVV10", "starting_structure": "a calculated one from the Alexandria database"}, "values": {"refractive_index_at_long_wavelengths": 1.68, "electronic_permittivity": 2.83, "refractive_index_at_589_nm": 1.72, "refractive_index_at_589_nm_by_polarisation": {"along a": 1.71, "along b": 1.71, "along c": 1.72}, "birefringence_at_long_wavelengths": 0.005, "birefringence_at_589_nm": 0.005, "abbe_number": 29, "onset_of_direct_absorption_at_1_per_μm_eV": 5.02, "onset_above_band_gap_eV": 0.05, "onset_of_direct_absorption_at_10_per_μm_eV": 5.47, "direct_absorption_at_589_nm_per_μm": 0, "efficiency_of_an_ideal_solar_cell_0.5_μm_thick_by_direct_absorption_percent": 0.0}, "ground_state": {"method": "r²SCAN+rVV10", "program": "dft", "energy_above_hull_meV_per_atom": 53, "magnetic_order": "none"}, "notes_on_the_results": {"notes": ["Every transition is moved up by 0.56 eV, which makes the least direct gap 4.97 eV, as in HSE06. That is also its band gap.", "The transition across r²SCAN+rVV10's least direct gap, at Γ, is allowed: its Kane energy 2|p|²/m is 3.52 eV, as a mean over polarisations (5.3 along a, 5.2 along b and 0.00 along c). That is summed over the 2 transitions within about 0.03 eV of the lowest. Another strong transition lies only 0.11 eV higher, and isn't counted.", "Some polarisation reaches 1 per μm at 4.99 eV, and at 5.10 eV all of them do, a spread of 0.10 eV. By axis, it is first reached at 5.01 eV along a, 4.99 eV along b and 5.10 eV along c.", "Up to 12 eV, the mean ε₂, smoothed by 0.1 eV, has peaks of 3.6 at 7.1 eV and 4.7 at 8.5 eV.", "Spin–orbit coupling, which is left out, narrows the least direct gap by 0.32 eV, and may move the onsets by as much."]}, "run_times": {"this_property": ["HSE06 single point with band energies (10 atoms, 15 k-points, bands at 6 k-points): 21 s on 16 vCPUs (Intel Xeon).", "r²SCAN+rVV10 single point with independent-particle optics (10 atoms, 36 k-points, 18-point k-mesh for the optics, 146 bands, k·p interpolation between the k-points): 87 s on 4 vCPUs (Intel Xeon).", "r²SCAN+rVV10 single point with independent-particle optics (10 atoms, 36 k-points, 1 k-point for the optics, 38 empty bands): 60 s on 4 vCPUs (Intel Xeon).", "Together these used 15 vCPU-minutes."]}}